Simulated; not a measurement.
{"formula": "Ti3Cu3O", "space_group": "Fd-3m", "property": "dilute substitutional solute", "of": {"solute": "Ag"}, "method": {"name": "r²SCAN supercell, relaxed in a fixed cell and corrected for its strain", "program": "dft", "known_error": "In pure non-magnetic metals, plain r²SCAN missed 22 measured heats of solution by 0.13 eV on average and up to 0.5, 32 changes of volume by 0.6 Å³ and up to 3.8, with transition metals' the worst, and 18 bindings with a vacancy by 0.07 eV and up to 0.2, and all three heats at saturation were 0.3 to 0.7 eV too high; no compound was checked; no magnet was checked in this functional."}, "notes": ["One atom of Ag took the place of one of Cu or Ti or O in a ferromagnetic supercell of 112 atoms that repeats every 11.2 Å, and the atoms were relaxed in the fixed cell. Each of four unlike sites was calculated.", "An element's sites are numbered in the order in which the structure lists them.", "The remaining notes are on the crystal's structure and ground state.", "r²SCAN binds monovalent Cu in oxides too weakly against divalent Cu and the metal, by about 0.1 eV for each Cu atom in our test against measurement. So it makes Cu₂O unstable against CuO and Cu, though the real one is stable."], "caution": "Some of these results are doubtful; see the notes after them.", "structure": {"origin_choice": 2, "cell": {"a": 11.167}, "sites": [["Ti", "48f", 0.4389, 0.125, 0.125], ["Cu", "16c", 0, 0, 0], ["Cu", "32e", 0.2087, 0.2087, 0.2087], ["O", "16d", 0.5, 0.5, 0.5]], "relaxed_in": "r²SCAN", "starting_structure": "a measured one from the Crystallography Open Database"}, "values": {"replaces": "Cu", "site": ["Cu", "16c", 0, 0, 0], "heat_of_solution_from_its_element_eV": 0.7, "chemical_potential_of_the_replaced_atom_for_that_heat_from_its_element_eV": -0.02, "heat_of_solution_at_saturation_eV": 0.7, "change_of_volume_Å3_per_solute_atom": 6.0}, "ground_state": {"method": "r²SCAN", "program": "dft", "energy_above_hull_meV_per_atom": 5, "magnetic_order": "ferromagnetic"}, "notes_on_the_results": {"notes": ["Its heat of solution on Cu1 is 0.70 eV, counted from fcc Ag (space group Fm-3m). That is for the growth of the host that favours the solute most, with a chemical potential, counted from the element at 0 K, of −0.02 eV for Cu, in equilibrium with solid TiCu₄ from the Materials Project, solid TiO from the Materials Project and solid Ti₄Cu₂O from the Materials Project. The heat would be 0.72 eV on Cu2, 1.36 eV on Ti and 2.97 eV on O, in the growth that favours each. None of the compounds of Ag that were calculated would form first in that growth, so the heat at saturation is the same. The higher the heat at saturation, the less dissolves.", "With the Ag on Cu1, relaxing moves the nearest atoms: 6 Cu by 0.09 Å outwards; 6 Ti by 0.04 Å outwards. The Ag stays on the site, and as nearest neighbours has 6 Cu at 2.51 Å and 6 Ti at 2.93 Å. By the cell's stress and the host's bulk modulus, each atom of Ag would swell the crystal by 6.0 Å³, or 48% of a mean atom's volume. The Ag has next to no moment. It changes the crystal's net moment by −0.31 μB.", "On Cu2 the Ag would change the volume by +5.8 Å³, and has 6 Cu at 2.51 to 2.69 Å and 6 Ti at 2.71 to 2.93 Å. On Ti it would change the volume by +2.4 Å³, and has 2 O at 2.46 Å, 6 Cu at 2.66 to 2.72 Å and 4 Ti at 2.90 Å. On O it would change the volume by +15.3 Å³, ends 1.13 Å off the site, and has 6 Ti at 2.40 to 2.88 Å.", "No site between the atoms was calculated. Each cell was relaxed again after the Ag had been pushed 0.3 Å off its place, so that no symmetry could hold it. That lowered the cell's energy by 1.77 eV for the lone Ag on O, and the results above are for that form. A lower form may still have been missed. Zero-point motion and the entropy of vibrations are left out.", "The remaining notes are on the crystal's structure and ground state.", "DFT often gives a metal weak moments that the real one lacks, so this one's may not be real."]}, "run_times": {"this_property": ["Choice of a supercell, 2 runs: 1 s each on 16 vCPUs (AMD EPYC).", "r²SCAN single point (28 atoms, 432 k-points, spin-polarised): 24 s on 16 vCPUs (AMD EPYC).", "r²SCAN single point, 16 runs (spin-polarised): from 27 s (28 atoms, 432 k-points) to 14 min (112 atoms, 108 k-points) on 16 vCPUs (AMD EPYC), summing to 82 min.", "r²SCAN single point (112 atoms, 108 k-points, spin-polarised): 26 min on 32 vCPUs (Intel Xeon).", "r²SCAN relaxation in a fixed cell, 9 runs (112 atoms, 3×3×3 k-mesh, spin-polarised): from 1.9 min (4 steps) to 8.5 min (5 steps) on 16 vCPUs (AMD EPYC), summing to 42 min.", "r²SCAN relaxation in a fixed cell, 4 runs (112 atoms, 3×3×3 k-mesh, spin-polarised): from 9.6 min (6 steps) to 13 min (9 steps) on 32 vCPUs (AMD EPYC), summing to 43 min.", "Together these used 70 vCPU-hours.", "Its runs, timed or not, include those on the perfect crystal, but not any shared ones behind its elements' energies and its competing phases."]}}